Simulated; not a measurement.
{"formula": "CsHgF4", "space_group": "C2/c", "property": "electric field gradients and quadrupole couplings", "method": {"name": "r²SCAN", "program": "dft", "known_error": "These runs use the DFT code's usual PAW data, as the ground state did."}, "notes": ["The gradients are for atoms at rest. Vzz is the tensor's principal value of largest size. A coupling is the size of eQVzz/h, for the isotope's tabulated quadrupole moment Q (Stone, IAEA, INDC(NDS)-0833, 2021). A site's number counts its element's sites in the structure's order.", "Spin–orbit coupling is left out, which can move the gradients at and beside Hg. In our tests it moved some heavy elements' by next to nothing, and Bi's in Bi₂Se₃ by over half.", "We haven't compared a gradient at Hg with measurement, so the known error doesn't cover it.", "The gradients are those of the magnetic state, whose order, uneven filling of the orbitals or slight distortion can give a site a gradient or an asymmetry that the structure's symmetry forbids. Where it makes a site's atoms differ, the largest is given. An NQR line leaves out the hyperfine field of that order, which would split it.", "The remaining notes are on the crystal's structure and ground state.", "r²SCAN can choose the wrong magnetic order, or give one to a crystal that really has none."], "caution": "Some of these results are doubtful; see the notes after them.", "structure": {"cell": {"a": 13.497, "b": 5.577, "c": 6.632, "beta": 107.37}, "sites": [["Cs", "4e", 0, 0.1951, 0.25], ["Hg", "4c", 0.25, 0.25, 0], ["F", "8f", 0.0967, 0.339, 0.9072], ["F", "8f", 0.2041, 0.0436, 0.6447]], "relaxed_in": "r²SCAN", "starting_structure": "a calculated one from the Alexandria database"}, "values": {"sites": {"Cs": {"Vzz_1e21_V_per_m2": 4.21, "asymmetry": 0.82, "isotope": "133Cs", "quadrupole_coupling_size_MHz": 0.349, "highest_NQR_line_MHz": 0.069}, "Hg": {"Vzz_1e21_V_per_m2": 15.5, "asymmetry": 0.74, "Vzz_axis": "at 87° to its shortest bond (to F)", "isotope": "201Hg", "quadrupole_coupling_size_MHz": 145, "highest_NQR_line_MHz": 79.1}, "F1": {"Vzz_1e21_V_per_m2": 19.1, "asymmetry": 0.02}, "F2": {"Vzz_1e21_V_per_m2": 18.4, "asymmetry": 0.11}}}, "ground_state": {"method": "r²SCAN", "program": "dft", "energy_above_hull_meV_per_atom": 0, "magnetic_order": "antiferromagnetic"}, "notes_on_the_results": {"notes": ["Where the asymmetry is near 1, Vzz's sign and axis say little.", "The remaining notes are on the crystal's structure and ground state.", "At its size, the gap in r²SCAN is typically 20 to 40% too narrow, by our tests, and can be under half the real one."]}, "run_times": {"this_property": ["r²SCAN single point with electric field gradients (24 atoms, 96 k-points, spin-polarised): 24 s on 16 vCPUs (Intel Xeon)."]}}